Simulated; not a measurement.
{"formula": "LaAuO", "space_group": "P4/nmm", "property": "relaxed structure and formation energy", "method": {"name": "r²SCAN", "program": "our DFT code", "known_error": "On oxides and halides in our tests, it missed measured formation enthalpies by 0.07 eV per atom and volumes by 1% on average. Its competing phases and elements may have used one too. Put on one zero, their energies agreed within 0.13 meV per atom in nine of ten, but about one magnetic run in fifty ended in another state."}, "notes": ["A learned potential took the relaxation's first steps, and DFT finished it. No distortion of lower symmetry was looked for, except any that an order of spins or orbitals brings, so the crystal may be unstable against one.", "The values with spin–orbit coupling rest on a further run, with no atom moved. All the others leave it out. In our tests on six compounds, our DFT code and VASP differed by 0.01 eV per atom on average in the coupling's effect on the formation energy.", "The hull is built from a list of measured and predicted phases of these elements, in the same method. Most of those were relaxed by a learned potential and then loosely by DFT, which in a few left the potential's cell as it was.", "In our tests the cohesive energies of 22 transition metals missed by 0.4 eV per atom on average, and a compound carries its elements' errors in proportion.", "The formation energy is relative to double hcp La, fcc Au and O₂ molecules.", "Our list of phases has no other structure of this formula, so none was compared."], "caution": "Some of these results are doubtful; see the notes after them.", "structure": {"origin_choice": 2, "cell": {"a": 4.05, "c": 7.562}, "sites": [["La", "2c", 0.25, 0.25, 0.1633], ["Au", "2c", 0.25, 0.25, 0.587], ["O", "2a", 0.75, 0.25, 0]], "relaxed_in": "r²SCAN", "before_relaxation": {"source": "a calculated one, made by putting other elements into a structure from the Materials Project or the Crystallography Open Database and relaxing it with the learned potential PET-OMat", "space_group": "P4/nmm", "origin_choice": 2, "cell": {"a": 4.066, "c": 7.574}, "sites": [["La", "2c", 0.25, 0.25, 0.1624], ["Au", "2c", 0.25, 0.25, 0.5836], ["O", "2a", 0.75, 0.25, 0]]}}, "values": {"formation_energy_eV_per_atom": -2.404, "energy_above_hull_meV_per_atom": 0, "cohesive_energy_eV_per_atom": 5.8, "band_gap_eV": 0.49, "gap_is_direct": false, "least_direct_gap_eV": 1.0, "density_g_per_cm3": 9.42, "volume_Å3_per_atom": 20.67, "magnetic_order": "none", "formation_energy_with_spin_orbit_eV_per_atom": -2.381, "band_gap_with_spin_orbit_eV": 0.45, "least_direct_gap_with_spin_orbit_eV": 0.93, "dimensions_of_bonding": 3, "is_polar": false, "nearest_neighbours_Å": {"La–O": 2.37, "Au–Au": 3.15}, "neighbours": {"La": "4 O at 2.37 Å, 5 Au (1 at 3.20 and 4 at 3.43 Å) and 4 La at 3.78 Å", "Au": "4 Au at 3.15 Å and 5 La (1 at 3.20 and 4 at 3.43 Å)", "O": "4 La at 2.37 Å [OLa₄ tetrahedron, angles 106 to 117°]"}, "lowest_mixture_of_other_formulas": [{"formula": "La2O3", "space_group": "P-3m1", "share_of_atoms": 0.556, "formation_energy_eV_per_atom": -3.683, "structure_is_from": "the Materials Project"}, {"formula": "LaAu3", "space_group": "P2_1/m", "share_of_atoms": 0.444, "formation_energy_eV_per_atom": -0.774, "structure_is_from": "our own calculations"}], "energy_above_that_mixture_meV_per_atom": -14}, "notes_on_the_results": {"notes": ["With a gap as narrow as this crystal's, r²SCAN can put the wrong valley lowest, as it does in Ge.", "Through its 4 O, La shares edges with 4 La, and corners with 4 La (La–O–La 117°). That count leaves out Au.", "The relaxed crystal is itself among the listed phases, one from Alexandria.", "No moments survive from a start with parallel spins.", "The band gap is indirect, from Γ to M. The least direct gap lies at M.", "In r²SCAN, a gap as narrow as this crystal's is often half the real one, or less."]}, "run_times": {"relaxation_and_ground_state": ["The learned potential PET-MAD, first guess at the structure, which DFT may not use (6 atoms): 21 s on 4 vCPUs (AMD EPYC).", "Our DFT code, r²SCAN single point, 4 runs (6 atoms): from 8 s (100 k-points) to 13 s (512 k-points) on 4 vCPUs (AMD EPYC), summing to 41 s.", "Our DFT code, r²SCAN relaxation (6 atoms, 150 k-points, 5 steps): 13 s on 4 vCPUs (AMD EPYC).", "Our DFT code, r²SCAN single point with band energies, 4 runs (6 atoms, 192 k-points): from 8 s (bands at 22 k-points) to 12 s (bands at 124 k-points) on 4 vCPUs (AMD EPYC), summing to 37 s.", "Our DFT code, r²SCAN+SOC single point with band energies (6 atoms, 100 k-points, bands at 12 k-points): 20 s on 4 vCPUs (AMD EPYC).", "Together these used 8.8 vCPU-minutes."]}}